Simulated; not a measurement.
{"material": "5 layers of MoS₂, stacked as AbA BaB CbC BcB CbC", "series": ["5 layers of MoS₂: the stacking changes"], "method": "Plane-wave PAW DFT in VASP, with static nuclei and a dipole correction, for a free-standing stack. It's relaxed in r²SCAN+rVV10 at 380 eV and 12×12 k-points, and again in each of rev-vdW-DF2, optB86b-vdW and LDA, on that method's own lattice. The lattice is the lone layer's. HSE06-D3(BJ) gives single points on the r²SCAN+rVV10 structures, at 350 eV and 6×6 k-points. Levels are generalised Kohn–Sham ones, on the mesh and the lines of symmetry, or for HSE06 on its mesh and at the main method's edges and valleys. Spin–orbit coupling is left out unless it's named, and starts with spin were tried in r²SCAN+rVV10. Each layer's type of structure is assumed, and it may never have been made in that form. The stacking is chosen, and keeps its threefold symmetry. It needn't be the lowest. The FFT grids are set by hand, so that compared runs share them, and VASP warns wherever one is under its accurate size.", "definitions": "A stacking's letters are its planes' sites from the bottom, with capitals for the anions and a space between layers. Two layers are parallel if the sites run the same way from the first plane of each to its second. The binding energy is against the layers alone on the same lattice, per area of one interface, and a spacing is between the facing planes of atoms. The potential's step is the electrostatic potential in the vacuum above less that below, and so is positive where the dipole points up. An electron's vacuum level is that much higher below than above. The polarisation is the dipole per area, which is ε₀ times the step. The moved electrons are those that cross the middle of a gap as the layers are put together.", "known_errors": ["Against measurements, r²SCAN+rVV10's mean absolute error, as a share of their mean, is 16% for the steps of BN's and four dichalcogenides' parallel stacks of 2 to 6 layers (chiefly Wang et al., arXiv:2108.07659, and Cao et al., arXiv:2407.20303; 14 values, mostly too low; 18% in changes between like cases, with 13 of 16 the right way; mark met); 0.3% for hexagonal layers' lattice constants, against their bulk crystals' (11 values, mostly too high; 2.2% in changes between like cases, with 53 of 53 the right way; mark met); 1.6% for the distances between layers' middles, against their bulk crystals' (13 values, mostly too high; 3.4% in changes between like cases, with 67 of 67 the right way; mark met). The marks are our own, and were set beforehand.", "r²SCAN+rVV10's steps are 10% off measured ones in bilayers and 20% in thicker stacks, for BN and dichalcogenides. It puts MoS₂'s above those of WS₂, MoSe₂ and WSe₂, where the one study of all four puts it lowest.", "The LDA has no long-range dispersion. Its binding energies in an early sample of bilayers differ from r²SCAN+rVV10's by 34% (144 cases, mostly below, and 50% at worst).", "Band edges and gaps weren't checked against measurements. These methods' gaps, HSE06's included, are usually under a free layer's quasiparticle gap."], "layers": [{"layer": "MoS₂", "structure": "trigonal prismatic (H)", "r²SCAN+rVV10": {"own_lattice_constant_A": 3.171, "strain_percent": 0.0, "size_of_its_own_step_V": 0.0}}], "each_layer_against_the_one_below": ["antiparallel", "parallel", "antiparallel", "antiparallel"], "lattice_constant_A": {"r²SCAN+rVV10": 3.171, "rev-vdW-DF2": 3.163, "optB86b-vdW": 3.161, "LDA": 3.12}, "binding_energy_meV_per_A2": {"r²SCAN+rVV10": 22.3, "LDA": 12.8}, "spacings_from_the_bottom_A": {"r²SCAN+rVV10": [3.115, 3.088, 3.108, 3.116], "rev-vdW-DF2": [3.04, 3.015, 3.041, 3.041], "optB86b-vdW": [3.058, 3.047, 3.058, 3.058], "LDA": [2.924, 2.896, 2.928, 2.925]}, "potential's_step_mV": {"r²SCAN+rVV10": 56.9, "rev-vdW-DF2": 63.3, "optB86b-vdW": 58.2, "LDA": 83.1, "HSE06-D3(BJ)": 52.2}, "methods_agree_on_its_sign": "yes", "polarisation_pC_per_m": {"r²SCAN+rVV10": 0.504, "rev-vdW-DF2": 0.56, "optB86b-vdW": 0.515, "LDA": 0.736, "HSE06-D3(BJ)": 0.462}, "rise_of_the_mean_potential_at_the_atoms_from_each_layer_to_the_next_mV": {"r²SCAN+rVV10": [8.7, 56.2, -0.5, -7.5], "rev-vdW-DF2": [10.3, 62.1, -0.4, -8.7], "rev-vdW-DF2 with spin–orbit coupling": [10.3, 62.0, -0.4, -8.7], "optB86b-vdW": [8.9, 56.9, 0.0, -7.6], "LDA": [15.4, 81.2, -0.6, -12.9], "HSE06": [7.6, 51.5, -0.5, -6.5]}, "electrons_moved_up_across_each_gap_1e12_per_cm2": {"r²SCAN+rVV10": [-0.05, -1.78, 0.03, 0.07]}, "gap_eV": {"r²SCAN+rVV10": 1.098, "rev-vdW-DF2": 0.926, "rev-vdW-DF2 with spin–orbit coupling": 0.915, "optB86b-vdW": 0.965, "LDA": 0.786, "HSE06": 1.525}, "valence_and_conduction_edges_against_the_vacuum_above_eV": {"r²SCAN+rVV10": [-5.502, -4.404], "rev-vdW-DF2": [-5.513, -4.588], "rev-vdW-DF2 with spin–orbit coupling": [-5.51, -4.595], "optB86b-vdW": [-5.492, -4.527], "LDA": [-5.398, -4.612], "HSE06": [-5.743, -4.219]}, "their_places": {"r²SCAN+rVV10": ["Γ, with 10%, 38%, 35%, 15% and 2% on the layers from the bottom", "0.53 of the way from Γ to K, with 4%, 13%, 33%, 36% and 14% on the layers from the bottom"], "rev-vdW-DF2 with spin–orbit coupling": ["Γ, with 11%, 41%, 34%, 13% and 2% on the layers from the bottom", "0.53 of the way from Γ to K, with 4%, 15%, 37%, 30% and 14% on the layers from the bottom"], "HSE06": ["Γ, with 9%, 37%, 35%, 16% and 3% on the layers from the bottom", "K, with 0%, 0%, 50%, 50% and 0% on the layers from the bottom"]}, "r²SCAN+rVV10_structure": {"cell_A": [[2.7463, -1.5856, 0.0], [2.7463, 1.5856, 0.0], [0.0, 0.0, 43.0]], "fractional_positions": {"S": "0.0000 0.0000 0.1743; 0.0000 0.0000 0.2468; 0.3333 0.3333 0.3193; 0.3333 0.3333 0.3918; 0.6667 0.6667 0.4636; 0.6667 0.6667 0.5361; 0.3333 0.3333 0.6083; 0.3333 0.3333 0.6808; 0.6667 0.6667 0.7533; 0.6667 0.6667 0.8258", "Mo": "0.3333 0.3333 0.2105; 0.0000 0.0000 0.3555; 0.3333 0.3333 0.4998; 0.6667 0.6667 0.6446; 0.3333 0.3333 0.7896"}}, "run_times": ["r²SCAN+rVV10 relaxation in VASP, 3 runs (3 atoms): 91 to 119 s each on 8 vCPUs (AMD EPYC).", "r²SCAN+rVV10 relaxation in VASP (15 atoms): 981 s on 16 vCPUs (AMD EPYC).", "r²SCAN+rVV10 single point and bands in VASP (15 atoms): 331 s on 32 vCPUs (AMD EPYC).", "rev-vdW-DF2 relaxation in VASP, 3 runs (3 to 15 atoms): 71 to 526 s each on 8 vCPUs (AMD EPYC).", "rev-vdW-DF2 single point and bands in VASP (15 atoms): 209 s on 16 vCPUs (AMD EPYC).", "rev-vdW-DF2 single point and bands with spin–orbit coupling in VASP (15 atoms): 962 s on 32 vCPUs (Intel Xeon).", "optB86b-vdW relaxation in VASP, 3 runs (3 to 15 atoms): 59 to 338 s each on 8 vCPUs (AMD EPYC).", "optB86b-vdW single point and bands in VASP (15 atoms): 222 s on 16 vCPUs (AMD EPYC).", "LDA relaxation in VASP, 3 runs (3 to 15 atoms): 29 to 765 s each on 8 vCPUs (AMD EPYC).", "LDA single point and bands in VASP (15 atoms): 195 s on 16 vCPUs (AMD EPYC).", "r²SCAN+rVV10 single points with spin in VASP (15 atoms): 1,207 s on 16 vCPUs (Intel Xeon).", "r²SCAN+rVV10 single points of the layers, together and alone, in VASP (15 atoms): 372 s on 16 vCPUs (AMD EPYC).", "HSE06-D3(BJ) single point in VASP (15 atoms): 1,443 s on 32 vCPUs (AMD EPYC)."]}